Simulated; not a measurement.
{"film": "amorphous ZrSiO₄", "guest": "Be", "method": "Plane-wave PAW DFT in our DFT code, at Γ, in fixed periodic cells with one added atom of the guest. Many starts were proposed by a learned potential, and r²SCAN found every structure here, with a cutoff of 330 eV, coarse grids and a held total spin. Energies are single points at those structures, with a free spin and the program's search for lower electronic states, in r²SCAN, r²SCAN+rVV10 and PBEsol at 570 eV, and in HSE06 and DD-PBE0 at 510 eV. (The cutoffs are smooth, and the program's warnings quote their upper ends, 10% higher.) Another method may prefer another site, spin or path than r²SCAN's. DD-PBE0 is PBE0 with 1/ε∞ of exact exchange, here 0.3. A full shell with a wide gap was tested for a magnetic state only in r²SCAN. There is no spin–orbit coupling, and no thermal or zero-point term. A cell's highest filled and lowest empty Kohn–Sham levels are given where they lie at the guest, shifted for its images, which can put them outside the gap.", "cells": "The film is modelled by 6 periodic cells, with no surface, which were chosen from 8 for a low energy, a wide gap and few dangling bonds. First the learned potential PET-MAD-S 1.6 quenched them from the melt at a median rate of about 70 K/ps, with springs to keep hot anions from pairing. r²SCAN, in an earlier build of our DFT code, then aged each by keeping whichever of over 100 local disturbances lowered it, and r²SCAN+rVV10 relaxed it to zero stress. This record uses 2 of them.", "check_against_measurements": "We found no measured energy of solution or charge level to check these against. Ten ions' bonds in silica, two silicate glasses and As₂Se₃ were a mean of 3.7% from those in X-ray absorption, and mostly too long, which missed our mark of 3%. The measured ions have compensating charges nearby, which these lack, and six are in a glass of another composition.", "known_errors": "Cells scatter by a median 0.14 eV, and in 10 trials another seed's first search moved the stablest energy by a mean of 0.15 eV (each about 6% of a typical one), and at worst by 0.65 eV. In cells four times as large, 9 energies at charge +1 moved by a mean of 0.02 eV (about 1%), 16 at +2 by 0.10 eV (2%), and 10 at higher charges by 0.25 eV (5%), and at worst by 0.53 eV. About a tenth of charged sites have a potential that is centred away from the guest, and can be further off. VASP's r²SCAN, at the same structures, differed from 21 energies of solution by a mean of 0.04 eV (1.5%). A search twice as hard found a site over 0.1 eV lower for 16 of 81 charges, and ended that much higher for 3. Real films have rarer and deeper sites, and other defects, than a few small cells do, and their density may differ.", "film_alone": {"atoms_in_a_cell": {"O": 72, "Si": 18, "Zr": 18}, "density_g_per_cm3": 3.84, "r²SCAN_permittivity_at_Γ_as_a_median_of_three_cells": {"static": 10.43, "optical": 3.29}, "gap_at_Γ_eV": {"r²SCAN": 4.34, "r²SCAN+rVV10": 4.32, "PBEsol": 3.81, "HSE06": 5.51, "DD-PBE0": 6.78}}, "definitions": "An energy of solution is that of moving one atom from its own crystal (hcp Be, relaxed in each semilocal method on a dense mesh), or from the vacuum, to the lowest site found in a cell. Any electrons go to or from the middle of that method's gap. A real contact sets another Fermi level, and each eV higher adds the charge × 1 eV, so a negative energy needn't mean that the metal dissolves. A charge is the whole cell's, and needn't be the guest's oxidation state. Its images are corrected by Kumagai and Oba's scheme. Charges from 0 to +2 were tried. A learned potential relaxed over 100 starts in a cell, in its voids and its bonds, and at each charge r²SCAN relaxed the lowest few and some others. In cell 1 r²SCAN also started from low sites found there for Ni, Ge and Ga. In cell 2 r²SCAN also started from low sites found there for Ge and Co. The guest replaces no atom, so a slow reaction with the film could end lower. A charge has values only if r²SCAN leaves no loose electron, hole or spin in the film in at least half of the cells, though the film's own bonds may take up or give a pair of electrons. A level under 0 or over the gap lies in a band. Two of the film's atoms count as bonded up to 0.33 Å over their covalent radii's sum, unless both are Si, Ge, B or P and they share two or more N, O or C neighbours. A bond is listed as broken or made only if their distance also changes by over 0.5 Å, and a metal's contacts with metals, Si or Ge aren't listed.", "stablest_charge_at_mid-gap": {"r²SCAN": "+2", "r²SCAN+rVV10": "+2", "PBEsol": "+2", "HSE06": "+2", "DD-PBE0": "+2"}, "its_mean_energy_of_solution_eV": {"from_its_crystal": {"r²SCAN": -3.13, "r²SCAN+rVV10": -3.18, "PBEsol": -2.86}, "from_the_free_atom": {"r²SCAN": -6.92, "r²SCAN+rVV10": -7.07, "PBEsol": -6.84, "HSE06": -7.14, "DD-PBE0": -7.29}}, "methods_agree_on": {"the_sign_from_its_crystal": true, "the_sign_from_the_free_atom": true}, "by_charge": {"+2": {"mean_from_its_crystal_eV": {"r²SCAN": -3.13, "r²SCAN+rVV10": -3.18, "PBEsol": -2.86}, "mean_from_the_free_atom_eV": {"r²SCAN": -6.92, "r²SCAN+rVV10": -7.07, "PBEsol": -6.84, "HSE06": -7.14, "DD-PBE0": -7.29}, "r²SCAN_lowest_sites": {"cell 1": {"from_its_crystal_eV": -3.05, "charge_correction_in_that_eV": 0.57, "film's_bonds_changed": {"broken": {"Zr–O": 1}}, "neighbours_Å": "O 1.56, O 1.59, O 1.59", "guest's_Bader_charge_e": 1.76, "cell's_moment_μB": 0, "atoms_within_3.6_Å_of_the_guest_xyz": "O -0.09 1.28 0.90; O -0.57 -1.45 0.27; O 1.04 0.49 -1.10; Si 0.48 0.36 -2.64; O -1.04 -0.12 -2.51; Zr 1.82 2.02 0.45; Si -0.14 -2.85 -0.51; O -2.84 0.29 0.51; O 1.19 -2.53 -1.36; Zr -2.01 2.02 1.61; Zr -2.40 -1.41 1.78; O -1.75 0.38 3.03; O 3.36 0.67 0.92; O -0.46 -2.20 2.78; O 1.83 -0.67 3.01"}, "cell 2": {"from_its_crystal_eV": -3.2, "charge_correction_in_that_eV": 0.62, "film's_bonds_changed": "none", "neighbours_Å": "O 1.51, O 1.55, O 1.60", "guest's_Bader_charge_e": 1.76, "cell's_moment_μB": 0, "atoms_within_3.6_Å_of_the_guest_xyz": "O -0.58 -0.21 1.38; O 0.59 1.40 -0.29; O 0.59 -0.77 -1.28; O 2.19 -0.43 1.00; Zr 2.48 0.38 -1.00; Si -0.46 -1.07 -2.48; Si 0.61 2.64 0.73; Zr 0.87 0.00 2.87; O -1.61 -2.03 -1.90; O -0.89 2.96 1.26; O 1.38 2.24 2.09; O -1.06 0.24 -3.19; O -3.01 1.15 1.43; Zr -2.24 -0.44 2.70; Si -2.41 2.54 0.83"}}}}, "charges_with_no_value": {"0": "In r²SCAN an electron lies in the film, away from the guest, in most or all of the cells.", "+1": "In r²SCAN an electron lies in the film, away from the guest, in most or all of the cells."}, "run_times": ["the guest's starting places, by geometry alone, 2 runs: 7 to 8 s each on 4 vCPUs (AMD EPYC 9755).", "relaxations with a learned potential, and not DFT, 12 runs (109 atoms): 3 to 15 s each on one shared H100.", "relaxations at each charge, in r²SCAN at the searches' cutoff, in our DFT code, 2 runs (109 atoms): 39 to 40 s each on one H100.", "relaxations at each charge, in r²SCAN at the searches' cutoff, in our DFT code, 2 runs (109 atoms): 155 to 245 s each on 4 vCPUs (AMD EPYC 9755).", "single points in r²SCAN, then r²SCAN+rVV10, then PBEsol, with the search for lower states, in our DFT code, 4 runs (108 to 109 atoms): 109 to 175 s each on 8 vCPUs (AMD EPYC, AMD EPYC 9755).", "single points in HSE06, then DD-PBE0, with the search for lower states, in our DFT code, 2 runs (108 atoms): 16 to 18 s each on one H200.", "relaxations of the film with the guest taken out, in r²SCAN at the searches' cutoff, in our DFT code, 2 runs (108 atoms): 76 to 104 s each on 4 vCPUs (AMD EPYC 9755).", "single points in HSE06, then DD-PBE0, with the search for lower states, in our DFT code, 2 runs (109 atoms): 16 to 21 s each on one H100.", "the free atom in r²SCAN, in our DFT code (1 atoms): 161 s on 8 vCPUs (AMD EPYC).", "the free atom in r²SCAN+rVV10, in our DFT code (1 atoms): 165 s on 8 vCPUs (AMD EPYC).", "the free atom in PBEsol, in our DFT code (1 atoms): 28 s on 8 vCPUs (AMD EPYC).", "the free atom in HSE06, in our DFT code (1 atoms): 61 s on 8 vCPUs (AMD EPYC).", "the free atom in DD-PBE0, in our DFT code (1 atoms): 56 s on 8 vCPUs (AMD EPYC).", "the guest's own crystal, relaxed in r²SCAN, in our DFT code (2 atoms): 19 s on 8 vCPUs (AMD EPYC).", "the guest's own crystal, relaxed in r²SCAN+rVV10, in our DFT code (2 atoms): 23 s on 8 vCPUs (AMD EPYC).", "the guest's own crystal, relaxed in PBEsol, in our DFT code (2 atoms): 16 s on 8 vCPUs (AMD EPYC)."]}